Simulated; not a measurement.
{"material": "amorphous Zr₀.₈Sc₀.₂O₁.₉ on 4H-SiC", "family": "amorphous insulators on GaN and silicon carbide", "design": {"channel": "4H-SiC", "host": "Zr", "guest": "Sc", "share": 0.2, "nitrogen": 0}, "what": "one cell of amorphous Zr₀.₈Sc₀.₂O₁.₉", "formula": "Sc6Zr24O57", "method": "Quenched from the melt with the learned potential PET-MAD, which also gave the vibrations, and relaxed with its cell in r²SCAN (our DFT code). The gap with vibrations is from one snapshot, so its difference from the gap at rest is noisy. A gap is at Γ. It passes over one filled level for every 20 anions, and up to as many empty ones that are spread over fewer than ten atoms. The optical permittivity is from r²SCAN in VASP.", "check_against_measurements": {"summary": "Barriers for holes were compared with 18 photoemission values from three groups, mostly of simple oxides on GaN. A change of insulator within one group's values was 0.63 eV off, against 1.03 eV for predicting no change, but among the metal oxides alone it was hardly better than predicting no change. Barriers for electrons failed the same check (1.6 eV off, no better than no change), and oxynitrides, the interface's own dipole and the other properties are unchecked.", "properties": {"barrier for holes": {"bar": "missed, with an error in a change of 0.63 eV, where 0.5 was allowed and predicting no change gives 1.03", "least_change_taken_as_resolved": "0.65 eV"}}, "failed": {"barrier for electrons": "an error in a change of 1.63 eV, against a bar of 0.50 and 1.60 for predicting no change"}}, "known_limit": "Against 12 measured cases on GaN and SiC, ten of this method's conduction edges were within about 0.8 eV, as often high as low. MgO's was about 3 eV too low, and that of an oxide of Al and Ti 1.5 eV too high. So a change in the barrier for electrons between insulators was no better than predicting none.", "caveats": ["By our own rule, a cell is partly crystallised if its cations' strongest Bragg peak is over half a perfect crystal's. Glassy ones have 0.15 to 0.4 of it, and some lie between.", "The hybrid's gaps of these glasses can miss those of real films by about 2 eV either way. Silica's is 9.9 eV against a measured 8.9 (Afanas'ev and Stesmans, 2000), and MgO's barriers on GaN are 2.3 eV for holes and 0.1 for electrons, against a measured 1.2 and 2.8 (Supardan and colleagues, 2019)."], "quench_ps": 14.4, "partly_crystallised": true, "density_g_cm3": 4.896, "optical_permittivity_zz": 4.31, "gap_ev": {"r2scan": 4.527, "hse06": 5.648, "dielectric_dependent_pbe0": 6.242, "dielectric_dependent_pbe0_with_vibrations": 5.928}, "cations": {"Sc": {"anions_around": 5.667, "median_bond_angstrom": 2.105}, "Zr": {"anions_around": 6.5, "median_bond_angstrom": 2.134}}, "largest_force_left_ev_angstrom": 0.026, "structure_from_learned_potential": {"lattice_angstrom": [[10.465, 0.0, 0.0], [0.0, 10.465, 0.0], [0.0, 0.0, 10.465]], "sites_fractional": [["O", 0.3517, 0.9568, 0.8378], ["Sc", 0.3808, 0.3299, 0.9866], ["O", 0.2249, 0.8915, 0.0726], ["O", 0.6807, 0.7842, 0.6451], ["Zr", 0.3737, 0.2261, 0.2678], ["O", 0.7212, 0.2713, 0.873], ["O", 0.9825, 0.6432, 0.8775], ["O", 0.5384, 0.6257, 0.1223], ["Zr", 0.1351, 0.9568, 0.2383], ["O", 0.2062, 0.3099, 0.3233], ["Zr", 0.6135, 0.7801, 0.0359], ["Zr", 0.8415, 0.9736, 0.2106], ["O", 0.9825, 0.3572, 0.1475], ["O", 0.5069, 0.5371, 0.627], ["Zr", 0.8826, 0.2058, 0.7741], ["Zr", 0.8268, 0.6767, 0.741], ["O", 0.2731, 0.5692, 0.3577], ["Sc", 0.6641, 0.1582, 0.0111], ["O", 0.7493, 0.407, 0.3634], ["O", 0.4176, 0.0745, 0.3848], ["O", 0.7399, 0.8105, 0.1884], ["O", 0.9807, 0.33, 0.9027], ["Sc", 0.0119, 0.9444, 0.5358], ["O", 0.0241, 0.0939, 0.8898], ["O", 0.1816, 0.8832, 0.6129], ["Zr", 0.8544, 0.2687, 0.2736], ["Zr", 0.9054, 0.4901, 0.9874], ["O", 0.7578, 0.5299, 0.8649], ["O", 0.2803, 0.1396, 0.6284], ["O", 0.5215, 0.5587, 0.361], ["O", 0.9921, 0.8392, 0.1245], ["Zr", 0.346, 0.488, 0.5105], ["Zr", 0.0907, 0.219, 0.0396], ["O", 0.4318, 0.3162, 0.4423], ["Zr", 0.1536, 0.485, 0.2248], ["O", 0.4971, 0.9782, 0.6177], ["O", 0.7869, 0.5611, 0.1356], ["Zr", 0.1241, 0.7124, 0.7111], ["O", 0.7112, 0.3034, 0.1377], ["O", 0.8377, 0.3404, 0.6526], ["O", 0.2128, 0.3734, 0.0648], ["O", 0.0265, 0.5956, 0.1098], ["O", 0.2353, 0.6459, 0.8648], ["Zr", 0.8874, 0.4798, 0.4993], ["O", 0.2573, 0.1751, 0.9177], ["O", 0.1027, 0.8637, 0.8546], ["O", 0.9666, 0.3038, 0.4353], ["O", 0.5763, 0.9795, 0.9536], ["Zr", 0.6232, 0.4681, 0.2147], ["O", 0.7636, 0.1054, 0.3166], ["Zr", 0.6168, 0.6653, 0.5004], ["Zr", 0.6041, 0.918, 0.7645], ["O", 0.7633, 0.8013, 0.8931], ["O", 0.4753, 0.4399, 0.8621], ["O", 0.9977, 0.1091, 0.1902], ["O", 0.5763, 0.2511, 0.6708], ["O", 0.9838, 0.5966, 0.6273], ["O", 0.2489, 0.1087, 0.1626], ["Sc", 0.908, 0.9294, 0.8834], ["Zr", 0.137, 0.7302, 0.0094], ["O", 0.4726, 0.1719, 0.0727], ["O", 0.9401, 0.8336, 0.6834], ["Zr", 0.8978, 0.6858, 0.2462], ["Zr", 0.3809, 0.0014, 0.0219], ["Sc", 0.3381, 0.913, 0.4791], ["Zr", 0.1332, 0.2297, 0.5009], ["O", 0.2576, 0.8338, 0.3242], ["Zr", 0.1913, 0.0382, 0.7799], ["O", 0.8106, 0.0377, 0.0335], ["O", 0.959, 0.8801, 0.3555], ["O", 0.2867, 0.6417, 0.6288], ["Zr", 0.4586, 0.1619, 0.5623], ["O", 0.7372, 0.5463, 0.6175], ["Zr", 0.6472, 0.41, 0.7422], ["O", 0.0047, 0.5516, 0.3481], ["O", 0.465, 0.8587, 0.1381], ["O", 0.7851, 0.6543, 0.4054], ["O", 0.261, 0.6329, 0.1317], ["Sc", 0.408, 0.6126, 0.7899], ["Zr", 0.3996, 0.7003, 0.2575], ["O", 0.5222, 0.7491, 0.8554], ["O", 0.022, 0.117, 0.637], ["O", 0.4751, 0.7838, 0.4332], ["O", 0.1471, 0.048, 0.418], ["O", 0.2045, 0.3859, 0.5822], ["O", 0.4507, 0.3827, 0.1734], ["O", 0.7778, 0.0334, 0.7692]]}, "structure_after_r2scan": {"lattice_angstrom": [[10.431, -0.02, 0.169], [-0.02, 10.523, 0.137], [0.169, 0.137, 10.421]], "sites_fractional": [["O", 0.3545, 0.9582, 0.8376], ["Sc", 0.3826, 0.3284, 0.9849], ["O", 0.2216, 0.8962, 0.0716], ["O", 0.6812, 0.783, 0.6439], ["Zr", 0.3735, 0.2241, 0.2659], ["O", 0.716, 0.2643, 0.8722], ["O", 0.9827, 0.6409, 0.8727], ["O", 0.5385, 0.628, 0.1267], ["Zr", 0.1335, 0.9574, 0.2415], ["O", 0.2049, 0.3096, 0.3198], ["Zr", 0.6131, 0.7839, 0.0374], ["Zr", 0.8394, 0.9718, 0.2173], ["O", 0.9826, 0.3569, 0.1468], ["O", 0.5055, 0.5379, 0.6279], ["Zr", 0.8833, 0.205, 0.7739], ["Zr", 0.8256, 0.6745, 0.7401], ["O", 0.2722, 0.5639, 0.3582], ["Sc", 0.6656, 0.1562, 0.0201], ["O", 0.7481, 0.4061, 0.3649], ["O", 0.4252, 0.0751, 0.3813], ["O", 0.7378, 0.8099, 0.1909], ["O", 0.9781, 0.3279, 0.902], ["Sc", 0.0135, 0.9476, 0.539], ["O", 0.0256, 0.0939, 0.8895], ["O", 0.1845, 0.8844, 0.6149], ["Zr", 0.8528, 0.2684, 0.2767], ["Zr", 0.907, 0.488, 0.9866], ["O", 0.759, 0.5248, 0.8664], ["O", 0.2838, 0.1352, 0.6227], ["O", 0.5209, 0.558, 0.3663], ["O", 0.9911, 0.8354, 0.1305], ["Zr", 0.3469, 0.4871, 0.5131], ["Zr", 0.0903, 0.2193, 0.0362], ["O", 0.4283, 0.3149, 0.4381], ["Zr", 0.1554, 0.4847, 0.222], ["O", 0.5041, 0.9796, 0.6144], ["O", 0.7861, 0.5618, 0.1338], ["Zr", 0.1214, 0.7108, 0.7117], ["O", 0.7139, 0.3058, 0.1385], ["O", 0.8389, 0.3406, 0.6526], ["O", 0.2137, 0.3742, 0.0599], ["O", 0.0277, 0.5928, 0.1041], ["O", 0.2356, 0.6505, 0.8653], ["Zr", 0.8872, 0.4799, 0.4987], ["O", 0.2612, 0.1735, 0.9171], ["O", 0.1004, 0.8642, 0.8551], ["O", 0.966, 0.3033, 0.4342], ["O", 0.5767, 0.9815, 0.952], ["Zr", 0.6205, 0.4677, 0.2171], ["O", 0.7569, 0.1051, 0.3169], ["Zr", 0.6159, 0.6666, 0.5016], ["Zr", 0.6064, 0.9189, 0.7624], ["O", 0.7637, 0.7993, 0.8931], ["O", 0.4773, 0.445, 0.8637], ["O", 0.9954, 0.1081, 0.1871], ["O", 0.5702, 0.2571, 0.6698], ["O", 0.9824, 0.5984, 0.6233], ["O", 0.249, 0.1091, 0.1642], ["Sc", 0.9066, 0.9284, 0.8824], ["Zr", 0.138, 0.7343, 0.0104], ["O", 0.4736, 0.1717, 0.0747], ["O", 0.9411, 0.8327, 0.685], ["Zr", 0.8945, 0.6812, 0.2397], ["Zr", 0.3806, 0.0038, 0.0213], ["Sc", 0.34, 0.9164, 0.4777], ["Zr", 0.1339, 0.2311, 0.4991], ["O", 0.2571, 0.8361, 0.3278], ["Zr", 0.1949, 0.0367, 0.7799], ["O", 0.8091, 0.0313, 0.0359], ["O", 0.9588, 0.8901, 0.3605], ["O", 0.2843, 0.638, 0.6281], ["Zr", 0.465, 0.1619, 0.558], ["O", 0.7365, 0.5465, 0.6192], ["Zr", 0.6461, 0.4087, 0.7452], ["O", 0.0052, 0.5507, 0.3436], ["O", 0.4612, 0.8596, 0.139], ["O", 0.7864, 0.6527, 0.4054], ["O", 0.2607, 0.6391, 0.1334], ["Sc", 0.4089, 0.6165, 0.7901], ["Zr", 0.3973, 0.7005, 0.2618], ["O", 0.5222, 0.7508, 0.858], ["O", 0.0217, 0.1174, 0.6369], ["O", 0.4743, 0.7837, 0.4331], ["O", 0.15, 0.0503, 0.4177], ["O", 0.2031, 0.3815, 0.5845], ["O", 0.4513, 0.3835, 0.1704], ["O", 0.781, 0.0322, 0.7662]]}, "run_times": ["r²SCAN and HSE06 on the channel's crystal in our DFT code (8 atoms): 8 s on 16 vCPUs (Intel Xeon).", "melt, quench and vibrations of the glass with PET-MAD, 6 runs (87 atoms): 1,671 to 1,768 s each on 4 vCPUs (AMD EPYC).", "r²SCAN relaxation of the glass in our DFT code, 6 runs (87 atoms): 64 to 250 s each on 16 vCPUs (AMD EPYC, Intel Xeon).", "levels of the glass in our DFT code, once with HSE06 and twice with dielectric-dependent PBE0, 6 runs (87 atoms): 143 to 413 s each on 16 vCPUs (AMD EPYC).", "melt and quench of the insulator on the channel with PET-MAD, 10 runs (267 atoms): 776 to 1,141 s each on 16 vCPUs (AMD EPYC, Intel Xeon).", "r²SCAN relaxation of the stack in our DFT code, 10 runs (363 atoms): 185 to 467 s each on 16 vCPUs (AMD EPYC, Intel Xeon)."]}